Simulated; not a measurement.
{"formula": "Tl3BiPu2Se6", "space_group": "C2/m", "property": "relaxed structure and formation energy", "method": {"name": "r²SCAN+rVV10", "program": "dft", "known_error": "On compounds of Pa to Cm in our tests, with or without rVV10, it missed over 50 measured formation enthalpies by 0.07 to 0.08 eV per atom and 147 volumes by 2.2% on average."}, "notes": ["A learned potential took the relaxation's first steps, and DFT finished it. No distortion of lower symmetry was looked for, except any that an order of spins or orbitals brings, so the crystal may be unstable against one.", "The values with spin–orbit coupling rest on a further run, with no atom moved and the spins started along c. All the others leave it out. With Pa to Cm we haven't tested the coupling's effect on the formation energy against measurement, and it can differ much between functionals and between programs.", "The hull is built from a list of measured and predicted phases of these elements, in the same method. Most of those were relaxed by a learned potential and then loosely by DFT, which in a few left the potential's cell as it was.", "In our tests the cohesive energies of Th to Cm missed by up to 1 eV per atom.", "Without spin–orbit coupling, which lowers free atoms of Tl, Pb, Bi and Po, the cohesive energy is too high.", "The density takes Pu's mass number as 244.", "A label such as Tl1 counts that element's sites, in the structure's order.", "Our list of phases has no other structure of this formula, so none was compared.", "A partly filled 5f shell has several states in r²SCAN, and a calculation can end in one that is up to 0.1 eV per atom above the lowest, with another gap and another ranking of the magnetic orders.", "The moments on plutonium are the spins alone, without the orbital moment, which opposes the spin and is usually as large or larger. The real moments on plutonium, and their order, may be quite different, or they may vanish. With five 5f electrons plutonium's real moment is about 1 μB at most, and with six it is zero, so a larger spin here doesn't mean a larger real moment.", "Plutonium has no stable isotope, so this crystal is radioactive.", "Its band edges weren't searched for again with spin–orbit coupling, so its gap with that may be too wide. Its two gaps alone don't show whether spin–orbit coupling has inverted the bands.", "With spin–orbit coupling a gap in r²SCAN+rVV10 is usually too narrow, unless the bands are inverted, so it needn't be nearer the real one than the gap without.", "r²SCAN+rVV10 can choose the wrong magnetic order, or give one to a crystal that really has none."], "structure": {"cell": {"a": 7.334, "b": 12.886, "c": 7.974, "beta": 108.27}, "sites": [["Tl", "2a", 0, 0, 0], ["Tl", "4g", 0, 0.3321, 0], ["Bi", "2d", 0, 0.5, 0.5], ["Pu", "4h", 0, 0.1663, 0.5], ["Se", "4i", 0.2341, 0, 0.7129], ["Se", "8j", 0.2382, 0.3328, 0.7108]], "relaxed_in": "r²SCAN+rVV10", "before_relaxation": {"source": "a calculated one from the Alexandria database", "space_group": "C2/m", "cell": {"a": 7.384, "b": 12.787, "c": 8.088, "beta": 107.69}, "sites": [["Tl", "2a", 0, 0, 0], ["Tl", "4g", 0, 0.3333, 0], ["Bi", "2d", 0, 0.5, 0.5], ["Pu", "4h", 0, 0.1666, 0.5], ["Se", "4i", 0.2273, 0, 0.7076], ["Se", "8j", 0.2401, 0.3292, 0.7079]]}}, "values": {"formation_energy_eV_per_atom": -1.096, "energy_above_hull_meV_per_atom": 2, "cohesive_energy_eV_per_atom": 3.86, "band_gap_eV": 0.77, "gap_is_direct": true, "least_direct_gap_eV": 0.77, "density_g_per_cm3": 8.28, "volume_Å3_per_atom": 29.82, "magnetic_order": "antiferromagnetic", "kind_of_order_is_decided_in_this_method": true, "net_moment_μB_per_formula_unit": 0.0, "formation_energy_with_spin_orbit_eV_per_atom": -1.021, "band_gap_with_spin_orbit_eV": 0.33, "dimensions_of_bonding": 3, "is_polar": false, "nearest_neighbours_Å": {"Pu–Se": 2.92, "Bi–Se": 2.95, "Tl–Se": 3.26}, "neighbours": {"Tl1": "6 Se (2 at 3.26 and 4 at 3.30 Å) [TlSe₆ octahedron, angles 80 to 100°]", "Tl2": "6 Se (2 at 3.28, 2 at 3.30 and 2 at 3.31 Å) [TlSe₆ octahedron, angles 80 to 100°]", "Bi": "6 Se (4 at 2.95 and 2 at 2.96 Å) [BiSe₆ octahedron, angles 86 to 94°]", "Pu": "6 Se (2 at 2.92, 2 at 2.93 and 2 at 2.94 Å) [PuSe₆ octahedron, angles 86 to 94°]", "Se1": "2 Pu at 2.93 Å, 1 Bi at 2.96 Å and 3 Tl (1 at 3.26 and 2 at 3.31 Å)", "Se2": "2 Pu at 2.92 and 2.94 Å, 1 Bi at 2.95 Å and 3 Tl (1 at 3.28 and 2 at 3.30 Å)"}, "lowest_mixture_of_other_formulas": [{"formula": "TlPuSe2", "space_group": "R-3m", "share_of_atoms": 0.667, "formation_energy_eV_per_atom": -1.394, "structure_is_from": "Alexandria"}, {"formula": "TlBiSe2", "space_group": "R-3m", "share_of_atoms": 0.333, "formation_energy_eV_per_atom": -0.505, "structure_is_from": "the Materials Project"}], "energy_above_that_mixture_meV_per_atom": 2}, "notes_on_the_results": {"notes": ["Through its 6 Se, each Tl shares edges with 6 Tl, 2 Bi and 4 Pu, and corners with 2 Bi and 4 Pu. Through its 6 Se, Bi shares edges with 6 Tl and 6 Pu, and corners with 6 Tl. Through its 6 Se, Pu shares edges with 6 Tl, 3 Bi and 3 Pu, and corners with 6 Tl.", "The formation energy is relative to hcp Tl, rhombohedral Bi, distorted δ-Pu (not its usual form, antiferromagnetic in r²SCAN+rVV10, unlike the real metal) and trigonal Se.", "Its gap is called direct or indirect in the zone of the magnetic cell, which is twice as large as the crystal's primitive cell and folds its bands. r²SCAN puts the filled 5f levels of plutonium too high and the empty ones too low, so the real gap may be much wider than r²SCAN's."]}, "run_times": {"relaxation_and_ground_state": ["The learned potential PET-OMat, first guess at the structure, which DFT may not use (12 atoms): 9 s on 4 vCPUs (AMD EPYC).", "r²SCAN+rVV10 single point (12 atoms, 3×3×3 k-mesh, spin-polarised): 9.8 min on 4 vCPUs (Intel Xeon).", "r²SCAN+rVV10 single point, 11 runs (spin-polarised): from 48 s (12 atoms, 4×4×4 k-mesh, light settings) to 8.3 min (24 atoms, 32 k-points, light settings) on 16 vCPUs, summing to 30 min.", "r²SCAN+rVV10 relaxation, 6 runs (spin-polarised): from 1.9 min (12 atoms, 108 k-points, 2 steps) to 9.6 min (12 atoms, 4×4×4 k-mesh, 7 steps) on 16 vCPUs, summing to 36 min.", "r²SCAN+rVV10 single point with band energies, 3 runs (24 atoms, spin-polarised): from 1.7 min (24 k-points, bands at 12 k-points) to 4.2 min (75 k-points, bands at 76 k-points) on 16 vCPUs (Intel Xeon), summing to 8.6 min.", "r²SCAN+rVV10+SOC single point with band energies (24 atoms, 24 k-points, bands at 12 k-points): 24 min on 16 vCPUs (Intel Xeon).", "Together these used 27 vCPU-hours."]}}